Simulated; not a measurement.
{"formula": "Sn2ClF3", "space_group": "P2_13", "property": "electric field gradients and quadrupole couplings", "method": {"name": "r²SCAN", "program": "dft", "known_error": "In our tests on 74 crystals, 83 quadrupole couplings of various elements lay typically 10% from the measured ones, and within 25% four times in five, though small ones can be far off."}, "notes": ["The gradients are for atoms at rest. Vzz is the tensor's principal value of largest size. A coupling is the size of eQVzz/h, for the isotope's tabulated quadrupole moment Q (Stone, IAEA, INDC(NDS)-0833, 2021). A site's number counts its element's sites in the structure's order.", "Spin–orbit coupling is left out, which can move the gradients at and beside Sn. In our tests it moved some heavy elements' by next to nothing, and Bi's in Bi₂Se₃ by over half.", "The remaining notes are on the crystal's structure and ground state.", "The gap of a halide in r²SCAN is typically 25 to 35% too narrow, by our tests."], "caution": "The crystal's structure or ground state is in some doubt; see the notes after the results.", "structure": {"cell": {"a": 7.828}, "sites": [["Sn", "4a", 0.0994, 0.0994, 0.0994], ["Sn", "4a", 0.4328, 0.4328, 0.4328], ["Cl", "4a", 0.7608, 0.7608, 0.7608], ["F", "12b", 0.1168, 0.1243, 0.3687]], "relaxed_in": "r²SCAN", "starting_structure": "a measured one from the Crystallography Open Database"}, "values": {"sites": {"Sn1": {"Vzz_1e21_V_per_m2": -21.8, "asymmetry": 0.0}, "Sn2": {"Vzz_1e21_V_per_m2": -17.8, "asymmetry": 0.0}, "Cl": {"Vzz_1e21_V_per_m2": -2.19, "asymmetry": 0.0, "Vzz_axis": "along ⟨111⟩", "isotope": "35Cl", "quadrupole_coupling_size_MHz": 4.32, "highest_NQR_line_MHz": 2.16}, "F": {"Vzz_1e21_V_per_m2": 9.51, "asymmetry": 0.41}}}, "ground_state": {"method": "r²SCAN", "program": "dft", "energy_above_hull_meV_per_atom": 0, "magnetic_order": "none"}, "notes_on_the_results": {"notes": ["Among the atoms of Cl, Vzz lies along 4 different directions.", "By Löwdin's projections, Cl's p orbital along the axis of Vzz holds 1.87 electrons, and the two across it 1.82 each on average. These counts move charge from anions to cations, so they compare only between sites with like neighbours, and to about 0.03 electron. In our tests an imbalance of under 0.2 electron followed the gradient poorly.", "The remaining notes are on the crystal's structure and ground state.", "The crystal's relaxation began in space group P2_12_12_1 with 24 atoms in the primitive cell, and ended within 0.03 Å of the higher symmetry of space group P2_13.", "Learned potentials relaxed some other structures of this formula and put them higher, and DFT didn't calculate them, so one may still be lower."]}, "run_times": {"this_property": ["r²SCAN single point with electric field gradients (24 atoms, 96 k-points): 14 s on 16 vCPUs (AMD EPYC).", "r²SCAN single point (24 atoms, 96 k-points): 24 s on 16 vCPUs (AMD EPYC).", "Together these used 10 vCPU-minutes."]}}